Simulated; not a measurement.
{"molecule": "RuOBr4", "what": "How tetrabromooxoruthenium ionises, takes up an electron and breaks into ions, in the gas", "formula": "Br4ORu", "about": "Each species is calculated as one molecule in vacuum, in its lowest form found. Molecules are chosen to fill series, and some have never been made.", "series": ["The ions of MOBr4, in the gas", "The ions of Ru(O)X4, in the gas", "The ions of RuOBrₙ, in the gas", "Ions by the loss of O from MOBr4, in the gas", "Ions by the loss of O from Ru(O)X4, in the gas", "Ions by the loss of O from RuOBrₙ, in the gas", "Ions by the loss of Br from MOBr4, in the gas", "Ions by the loss of X from Ru(O)X4, in the gas", "Ions by the loss of Br from RuOBrₙ, in the gas"], "method": {"program": "PySCF 2.15.1, with density fitting. Our own code converges most of its orbitals, by direct minimisation, moves the atoms, and does some of its sums in a faster order.", "structures": "Relaxed in ωB97X-D3(BJ) and def2-TZVP (def2-SVP on C and H past 12 atoms), with core potentials beyond Kr, and with diffuse s and p functions for an anion. Differences of its forces gave the harmonic vibrations. Hirshfeld's charges and spins rest on spherical, spin-restricted Hartree–Fock atoms in their ground configurations, with fractional fillings.", "search": "A neutral's shapes, conformers and spins were searched with the learned potential OrbMol-v2, and then with DFT. Each ion was relaxed in its likely spins, first in def2-SVP, from the neutral's structure, from forms that the potential proposed and, with up to 8 atoms, from stretched and bent ones. It's the lowest form that any start reached, even if its bonds changed. Other isomers weren't searched for, and may lie lower. For RuOBr4⁺, a low form with other bonds that the search had passed over was then tried in ωB97M-V. Whatever its spin, such a further form is given only if, with the shared terms, it's over 0.05 eV below the first in ωB97M-V, and below it in another functional too.", "energies": "Differences of single points on those structures, with all electrons and scalar relativity (X2C), in x2c-TZVPPall with diffuse s, p and d functions (on H, x2c-TZVPall with a diffuse s). Each electronic state is the lowest found in ωB97X-D3(BJ), and the other methods start from it. Open shells are unrestricted, and so is a singlet where that was found to lower it. The main method is ωB97M-V, whose VV10 term is added after convergence, and B2GP-PLYP is a double hybrid. Each species has the spin that is lowest in ωB97M-V, unless all three other functionals put another lower. PBE0, and r²SCAN more so, tend to spread a hole or an extra electron too widely, which makes such ions too stable. An anion counts only if it holds its electron, in ωB97M-V and at its own structure, since the energy of one that doesn't depends on the basis.", "CCSD(T)": "On BHandHLYP's determinant of the same state, in x2c-QZVPPall with diffuse s to f functions (on H, x2c-TZVPPall with diffuse s and p). The empty orbitals are cut to the natural ones with fillings over about 10⁻⁴, and MP2 adds the rest. The valence is correlated, with the outer core of groups 1 to 12 and the filled d shell of groups 13 and 14. It isn't extrapolated to a complete basis.", "shared_terms": "Every method's value includes the same spin–orbit shift, from two-component X2C with Boettger's screening, in a split-valence basis, with 30% exact and 70% non-collinear Slater exchange, whose spin part is scaled where a transition metal's spin would otherwise change. In tests that scaling itself lowered a state by up to 0.14 eV (2% of an ionisation energy), and which states had it isn't recorded. The shift can also miss much of a degenerate level's lowering, which matters most in small radicals of heavy metals. Adiabatic values and thresholds are for 0 K, with the same unscaled zero-point energies. Vertical ones have none. An affinity is positive where the anion lies below the neutral.", "neutrals_whose_search_was_refined_in_PBE0-D3(BJ)_in_dft": ["RuBr4"]}, "checks_against_measurements": ["On 24 measured vertical ionisation energies of transition metals' compounds (d⁰ and d¹⁰ halides and oxides, metallocenes and two carbonyls), ωB97M-V is off by a mean of 0.22 eV (2.3%), which passes the limit of 5% that was set beforehand, as do its trends. It had no case like this one, so this counts as unchecked.", "On 23 measured adiabatic ionisation energies of transition metals' compounds (small oxides, carbonyls, Cp compounds and three monofluorides), ωB97M-V is off by a mean of 0.22 eV (2.9%), which passes the limit of 5% that was set beforehand, as do its trends. It had no case like this one, so this counts as unchecked.", "On 36 measured adiabatic electron affinities of transition metals' compounds (mostly oxides and carbonyls, with only two halides), ωB97M-V is off by a mean of 0.20 eV (9.8%), which passes the limit of 12% that was set beforehand, as do its trends. It had no case like this one, so this counts as unchecked.", "On 14 measured vertical detachment energies (two thirds of them of metal halides' closed-shell anions), ωB97M-V is off by a mean of 0.13 eV (2.7%), but that is too few to judge. It gave no value for 1 more. Its mean signed error is -2.0%, and its largest is 0.22 eV. Its differences between related molecules are 17% off, and 5 of the 5 that are clearly not zero have the right sign. The other methods' mean errors are PBE0-D3(BJ) 11.1% on 14, r²SCAN-D4 15.0% on 14, B2GP-PLYP-D3(BJ) 5.4% on 14, CCSD(T) 1.2% on 14.", "On 16 measured thresholds of dissociative ionisation (of halomethanes, three hydrides and three carbonyls), ωB97M-V is off by a mean of 0.25 eV (2.1%), which passes the limit of 3% that was set beforehand, as do its trends. It had no case like this one, so this counts as unchecked.", "Vertical affinities and the other thresholds have no check of their own."], "check_of_the_search": "120 of these molecules, of up to 25 atoms, were drawn at random and calculated again from other starts, with twice the search. Of 63 main-group ones, 59 kept their ionisation energies and adiabatic affinity within 0.05 eV (about 0.5% of an ionisation energy), and in 1 a value changed by over 0.2 eV or only one search found the ion. Of 57 with a transition metal, 54 kept their ionisation energies and adiabatic affinity within 0.05 eV (about 0.5% of an ionisation energy), and in none a value changed by over 0.2 eV or only one search found the ion.", "check_in_a_second_code": "Psi4 1.11 repeated ωB97M-V's single points for 56 small molecules drawn at random, from its own first guess and with no search for the electronic state. Of 99 adiabatic ionisation energies and affinities, 88 agree within 0.02 eV (about 0.2% of an ionisation energy, or 1% of an affinity), and 9 differ by over 0.1 eV. In 8 of those Psi4's total energies are the higher, as they would be if it stopped in a higher state. The median difference is 0.3 meV. ", "doubts": ["Some of these results are doubtful; see the notes after them."], "ionisation": {"vertical_ionisation_energy": {"eV": {"ωB97M-V": 9.8, "PBE0-D3(BJ)": 9.34, "r²SCAN-D4": 9.07, "B2GP-PLYP-D3(BJ)": 9.41, "CCSD(T)": 9.56}, "agreement": "They agree on its sign, and span 0.73 eV (7% of ωB97M-V's).", "of_which_eV": {"spin–orbit": -0.03}}, "adiabatic_ionisation_energy": {"the_ion_is": "rearranged", "eV": {"ωB97M-V": 9.26, "PBE0-D3(BJ)": 9.24, "r²SCAN-D4": 9.39, "B2GP-PLYP-D3(BJ)": 9.79, "CCSD(T)": 9.5}, "agreement": "They agree on its sign, and span 0.55 eV (6% of ωB97M-V's).", "of_which_eV": {"zero-point": -0.02, "spin–orbit": 0.0}}, "the_ion's_relaxation_from_the_neutral's_structure_in_ωB97M-V_eV": -0.55, "the_orbital_that_is_emptied_in_ωB97M-V": {"percent_on": {"Br 4p": 100}, "rms_radius_Å": 2.6, "without_that_electron_it_is_a": "doublet"}, "notes": ["RuOBr4⁺ has 1 new Br–Br contact at a bonding distance (2.27 Å).", "A spectrum is unlikely to show the adiabatic value, since that form is so unlike the neutral, and a barrier may lie between them.", "In the search's def2-SVP, the lowest form with the neutral's bonds is a doublet 0.1 eV higher, which may not be a minimum."]}, "attachment": {"vertical_electron_affinity": {"eV": {"ωB97M-V": 3.95, "PBE0-D3(BJ)": 3.72, "r²SCAN-D4": 3.42, "B2GP-PLYP-D3(BJ)": 3.27, "CCSD(T)": 3.55}, "agreement": "They agree on its sign, and span 0.68 eV (17% of ωB97M-V's).", "of_which_eV": {"spin–orbit": 0.04}}, "adiabatic_electron_affinity": {"eV": {"ωB97M-V": 4.54, "PBE0-D3(BJ)": 4.3, "r²SCAN-D4": 4.12, "B2GP-PLYP-D3(BJ)": 3.99, "CCSD(T)": 4.25}, "agreement": "They agree on its sign, and span 0.55 eV (12% of ωB97M-V's).", "of_which_eV": {"zero-point": 0.02, "spin–orbit": -0.02}}, "anion's_vertical_detachment_energy": {"eV": {"ωB97M-V": 4.91, "PBE0-D3(BJ)": 4.62, "r²SCAN-D4": 4.27, "B2GP-PLYP-D3(BJ)": 4.11, "CCSD(T)": 4.45}, "agreement": "They agree on its sign, and span 0.80 eV (16% of ωB97M-V's).", "of_which_eV": {"spin–orbit": -0.04}}, "the_ion's_relaxation_from_the_neutral's_structure_in_ωB97M-V_eV": -0.62, "the_extra_electron's_orbital_in_the_relaxed_anion_in_ωB97M-V": {"percent_on": {"Ru 4d": 48, "O 2p": 31, "Br 4p": 20}, "rms_radius_Å": 1.7, "without_that_electron_it_is_a": "singlet"}}, "breaking": {"a_threshold_is": "The least energy that an electron has to bring, for two parts at rest in their lowest forms. An ion can appear later than that, since no barrier or rate of breaking is calculated, and attachment happens only at the molecule's resonances, which aren't calculated either. A negative threshold means that the step gives out energy. To break a bond into neutrals or an ion pair, an electron usually has to excite the molecule first, which can take several eV more than the energy given. Only the breaks that are listed were calculated, and another, such as one within a ligand or the loss of H2 or HX, may need less.", "breaks": [{"parts": [{"species": "RuBr4", "name": "ruthenium tetrabromide", "spins": {"RuBr4": "singlet", "RuBr4⁺": "doublet", "RuBr4⁻": "quartet"}, "in_ωB97M-V_eV": {"adiabatic ionisation energy": 9.27, "adiabatic electron affinity": 4.07}}, {"species": "O", "name": "oxygen atom", "spins": {"O": "triplet", "O⁺": "quartet", "O⁻": "doublet"}, "in_ωB97M-V_eV": {"adiabatic ionisation energy": 13.79, "adiabatic electron affinity": 1.47}}], "thresholds": [{"bond dissociation energy at 0 K": "RuOBr4 → RuBr4 + O", "eV": {"ωB97M-V": 3.01, "PBE0-D3(BJ)": 3.15, "r²SCAN-D4": 3.64, "B2GP-PLYP-D3(BJ)": 3.87, "CCSD(T)": 3.53}, "agreement": "They agree on its sign, and span 0.86 eV (29% of ωB97M-V's).", "of_which_eV": {"zero-point": -0.11, "spin–orbit": 0.0}}, {"dissociative ionisation": "e⁻ + RuOBr4 → RuBr4⁺ + O + 2 e⁻", "eV": {"ωB97M-V": 12.29, "PBE0-D3(BJ)": 12.05, "r²SCAN-D4": 12.29, "B2GP-PLYP-D3(BJ)": 12.56, "CCSD(T)": 12.55}, "agreement": "They agree on its sign, and span 0.51 eV (4% of ωB97M-V's).", "of_which_eV": {"zero-point": -0.1, "spin–orbit": 0.0}, "dissociation_energy_of_RuOBr4⁺_into_these_in_ωB97M-V_eV": 3.03}, {"dissociative ionisation": "e⁻ + RuOBr4 → RuBr4 + O⁺ + 2 e⁻", "eV": {"ωB97M-V": 16.8, "PBE0-D3(BJ)": 16.98, "r²SCAN-D4": 17.33, "B2GP-PLYP-D3(BJ)": 17.52, "CCSD(T)": 17.04}, "agreement": "They agree on its sign, and span 0.72 eV (4% of ωB97M-V's).", "of_which_eV": {"zero-point": -0.11, "spin–orbit": 0.0}, "dissociation_energy_of_RuOBr4⁺_into_these_in_ωB97M-V_eV": 7.54}, {"dissociative attachment": "e⁻ + RuOBr4 → RuBr4⁻ + O", "eV": {"ωB97M-V": -1.06, "PBE0-D3(BJ)": -0.75, "r²SCAN-D4": -0.11, "B2GP-PLYP-D3(BJ)": 0.35, "CCSD(T)": -0.42}, "agreement": "They disagree on its sign, and span 1.41 eV (133% of ωB97M-V's).", "of_which_eV": {"zero-point": -0.12, "spin–orbit": 0.01}, "dissociation_energy_of_RuOBr4⁻_into_these_in_ωB97M-V_eV": 3.48}, {"dissociative attachment": "e⁻ + RuOBr4 → RuBr4 + O⁻", "eV": {"ωB97M-V": 1.54, "PBE0-D3(BJ)": 1.78, "r²SCAN-D4": 2.15, "B2GP-PLYP-D3(BJ)": 2.5, "CCSD(T)": 2.14}, "agreement": "They agree on its sign, and span 0.96 eV (62% of ωB97M-V's).", "of_which_eV": {"zero-point": -0.11, "spin–orbit": 0.0}, "dissociation_energy_of_RuOBr4⁻_into_these_in_ωB97M-V_eV": 6.08}, {"ion pair": "e⁻ + RuOBr4 → RuBr4⁺ + O⁻ + e⁻", "eV": {"ωB97M-V": 10.82, "PBE0-D3(BJ)": 10.69, "r²SCAN-D4": 10.8, "B2GP-PLYP-D3(BJ)": 11.19, "CCSD(T)": 11.15}, "agreement": "They agree on its sign, and span 0.50 eV (5% of ωB97M-V's).", "of_which_eV": {"zero-point": -0.1, "spin–orbit": 0.0}}]}, {"parts": [{"species": "RuOBr3", "name": "tribromooxoruthenium", "spins": {"RuOBr3": "doublet", "RuOBr3⁺": "triplet", "RuOBr3⁻": "singlet"}, "in_ωB97M-V_eV": {"adiabatic ionisation energy": 9.54, "adiabatic electron affinity": 4.07}}, {"species": "Br", "name": "bromine atom", "spins": {"Br": "doublet", "Br⁺": "triplet", "Br⁻": "singlet"}, "in_ωB97M-V_eV": {"adiabatic ionisation energy": 11.71, "adiabatic electron affinity": 3.23}}], "thresholds": [{"bond dissociation energy at 0 K": "RuOBr4 → RuOBr3 + Br", "eV": {"ωB97M-V": 0.91, "PBE0-D3(BJ)": 1.12, "r²SCAN-D4": 1.3, "B2GP-PLYP-D3(BJ)": 1.56, "CCSD(T)": 1.22}, "agreement": "They agree on its sign, and span 0.65 eV (71% of ωB97M-V's).", "of_which_eV": {"zero-point": -0.05, "spin–orbit": -0.14}}, {"dissociative ionisation": "e⁻ + RuOBr4 → RuOBr3⁺ + Br + 2 e⁻", "eV": {"ωB97M-V": 10.45, "PBE0-D3(BJ)": 10.29, "r²SCAN-D4": 10.15, "B2GP-PLYP-D3(BJ)": 10.57, "CCSD(T)": 10.48}, "agreement": "They agree on its sign, and span 0.42 eV (4% of ωB97M-V's).", "of_which_eV": {"zero-point": -0.04, "spin–orbit": -0.14}, "dissociation_energy_of_RuOBr4⁺_into_these_in_ωB97M-V_eV": 1.19}, {"dissociative ionisation": "e⁻ + RuOBr4 → RuOBr3 + Br⁺ + 2 e⁻", "eV": {"ωB97M-V": 12.62, "PBE0-D3(BJ)": 12.87, "r²SCAN-D4": 13.11, "B2GP-PLYP-D3(BJ)": 13.23, "CCSD(T)": 12.89}, "agreement": "They agree on its sign, and span 0.61 eV (5% of ωB97M-V's).", "of_which_eV": {"zero-point": -0.05, "spin–orbit": -0.19}, "dissociation_energy_of_RuOBr4⁺_into_these_in_ωB97M-V_eV": 3.36}, {"dissociative attachment": "e⁻ + RuOBr4 → RuOBr3⁻ + Br", "eV": {"ωB97M-V": -3.16, "PBE0-D3(BJ)": -2.59, "r²SCAN-D4": -2.12, "B2GP-PLYP-D3(BJ)": -2.08, "CCSD(T)": -2.66}, "agreement": "They agree on its sign, and span 1.08 eV (34% of ωB97M-V's).", "of_which_eV": {"zero-point": -0.06, "spin–orbit": -0.13}, "dissociation_energy_of_RuOBr4⁻_into_these_in_ωB97M-V_eV": 1.38}, {"dissociative attachment": "e⁻ + RuOBr4 → RuOBr3 + Br⁻", "eV": {"ωB97M-V": -2.32, "PBE0-D3(BJ)": -2.14, "r²SCAN-D4": -2.03, "B2GP-PLYP-D3(BJ)": -1.68, "CCSD(T)": -2.04}, "agreement": "They agree on its sign, and span 0.64 eV (28% of ωB97M-V's).", "of_which_eV": {"zero-point": -0.05, "spin–orbit": 0.02}, "dissociation_energy_of_RuOBr4⁻_into_these_in_ωB97M-V_eV": 2.22}, {"ion pair": "e⁻ + RuOBr4 → RuOBr3⁺ + Br⁻ + e⁻", "eV": {"ωB97M-V": 7.22, "PBE0-D3(BJ)": 7.03, "r²SCAN-D4": 6.82, "B2GP-PLYP-D3(BJ)": 7.33, "CCSD(T)": 7.22}, "agreement": "They agree on its sign, and span 0.51 eV (7% of ωB97M-V's).", "of_which_eV": {"zero-point": -0.04, "spin–orbit": 0.01}}]}], "notes": ["In ωB97M-V the lowest dissociative ionisation here is e⁻ + RuOBr4 → RuOBr3⁺ + Br + 2 e⁻, at 10.45 eV. It's the lowest in the other methods too.", "In ωB97M-V the lowest dissociative attachment here is e⁻ + RuOBr4 → RuOBr3⁻ + Br, at -3.16 eV. It's the lowest in the other methods too."]}, "structures": [{"species": "RuOBr4", "spin": "singlet", "spins_relaxed": ["singlet", "triplet"], "starts_relaxed": {"by the learned potential": 34, "by DFT": 10}, "in_ωB97X-D3(BJ)": {"parts": [{"part": "Ru", "count": 1, "Hirshfeld_charge_e": 0.57}, {"part": "O", "count": 1, "distances_Å": {"Ru–O": 1.595}, "Hirshfeld_charge_e": -0.13}, {"part": "Br", "count": 4, "distances_Å": {"Ru–Br": 2.381}, "Hirshfeld_charge_e": -0.11}], "angles_degrees": {"Br–Ru–Br": [84, 142], "Br–Ru–O": [109]}, "zero_point_energy_eV": 0.211, "harmonic_wavenumbers_cm⁻¹": "42 129 129 137 141 216 236 237 276 361 361 1139", "atoms_Å": "Ru 0.000 0.000 0.000; O -1.232 0.019 -1.013; Br -0.570 -1.349 1.878; Br -0.236 1.802 1.539; Br 1.431 -1.820 -0.556; Br 1.761 1.329 -0.897"}}, {"species": "RuOBr4⁺", "spin": "doublet", "⟨S²⟩_in_ωB97M-V": 0.76, "starts_relaxed": {"by the learned potential": 22, "by DFT": 9}, "in_ωB97X-D3(BJ)": {"parts": [{"part": "Ru", "count": 1, "Hirshfeld_charge_e": 0.61, "Hirshfeld_spin": 0.57}, {"part": "O", "count": 1, "distances_Å": {"Ru–O": 1.605}, "Hirshfeld_charge_e": -0.13, "Hirshfeld_spin": 0.17}, {"part": "Br", "count": 1, "distances_Å": {"Ru–Br": 2.293}, "Hirshfeld_charge_e": 0.03, "Hirshfeld_spin": 0.18}, {"part": "Br", "count": 1, "distances_Å": {"Ru–Br": 3.668}, "Hirshfeld_charge_e": 0.2, "Hirshfeld_spin": 0.0}, {"part": "Br", "count": 1, "distances_Å": {"Ru–Br": 2.33}, "Hirshfeld_charge_e": -0.01, "Hirshfeld_spin": 0.06}, {"part": "Br", "count": 1, "distances_Å": {"Ru–Br": 2.399}, "Hirshfeld_charge_e": 0.29, "Hirshfeld_spin": 0.03}], "angles_degrees": {"Br–Ru–Br": [37, 80, 88, 101, 110, 124], "Br–Ru–O": [101, 114, 117, 122]}, "zero_point_energy_eV": 0.187, "harmonic_wavenumbers_cm⁻¹": "30 46 57 87 93 155 203 259 307 336 358 1085", "atoms_Å": "Ru 0.000 0.000 0.000; O -1.407 0.259 -0.727; Br 0.127 -1.004 2.058; Br 0.195 2.956 2.162; Br 1.761 -0.733 -1.338; Br 1.271 1.993 0.406"}}, {"species": "RuOBr4⁻", "spin": "doublet", "⟨S²⟩_in_ωB97M-V": 0.76, "spins_relaxed": ["doublet", "quartet"], "starts_relaxed": {"by the learned potential": 26, "by DFT": 17}, "in_ωB97X-D3(BJ)": {"parts": [{"part": "Ru", "count": 1, "Hirshfeld_charge_e": 0.47, "Hirshfeld_spin": 0.57}, {"part": "O", "count": 1, "distances_Å": {"Ru–O": 1.638}, "Hirshfeld_charge_e": -0.24, "Hirshfeld_spin": 0.39}, {"part": "Br", "count": 2, "distances_Å": {"Ru–Br": 2.484}, "Hirshfeld_charge_e": -0.37, "Hirshfeld_spin": 0.04}, {"part": "Br", "count": 2, "distances_Å": {"Ru–Br": 2.377}, "Hirshfeld_charge_e": -0.24, "Hirshfeld_spin": -0.02}], "angles_degrees": {"Br–Ru–Br": [88, 131, 170], "Br–Ru–O": [95, 114]}, "zero_point_energy_eV": 0.19, "harmonic_wavenumbers_cm⁻¹": "47 106 110 114 120 192 195 224 257 274 350 1069", "atoms_Å": "Ru 0.000 0.000 0.000; O 1.167 0.353 -1.093; Br -0.497 -2.242 -0.947; Br 0.783 -1.094 1.960; Br 0.205 2.152 1.224; Br -2.187 0.670 -0.649"}}], "notes_on_the_results": {"doubts": ["ωB97M-V is 0.63 eV from CCSD(T) for e⁻ + RuOBr4 → RuBr4⁻ + O (and over 0.35 eV for the vertical electron affinity, the anion's vertical detachment energy and 3 more thresholds), so the main value is unsure.", "CCSD(T) is unsure, since its triples move it by 1.29 eV for e⁻ + RuOBr4 → RuBr4⁻ + O (and over 0.6 eV for 4 more thresholds).", "The methods disagree on the spin of RuBr4⁻: the sextet is lower in r²SCAN-D4, by up to 0.05 eV. The relaxed RuBr4⁻ is taken as the quartet in every method.", "In r²SCAN-D4 and B2GP-PLYP-D3(BJ) the adiabatic ionisation energy is above the vertical one, by up to 0.38 eV in electronic energy, which a method's own lowest structures and states couldn't give. These are single points on ωB97X-D3(BJ)'s, so at least one of the two values is poor there."]}, "run_times": ["search over shapes, conformers and spins, with the learned potential OrbMol-v2, 2 runs (5 to 6 atoms): 15 to 26 s each on 4 vCPUs (AMD EPYC).", "ωB97X-D3(BJ) relaxations of a neutral species, with its vibrations, and its single points in four functionals and with spin–orbit coupling, and its ions at that structure, its Hartree–Fock orbitals and its dipole in small fields, in PySCF, 3 runs (5 to 6 atoms): 2,089 to 4,314 s each on 8 vCPUs (AMD EPYC, Intel Xeon).", "CCSD(T) in a quadruple-zeta basis, in PySCF, 6 runs (6 atoms): 797 to 4,715 s each on 32 vCPUs (AMD EPYC).", "search over the ions' shapes, conformers and spins, with the learned potential OrbMol-v2, 3 runs (5 to 6 atoms): 27 to 37 s each on 4 vCPUs (AMD EPYC, Intel Xeon).", "ωB97X-D3(BJ) relaxations of a cation, with its vibrations, and its single points in four functionals and with spin–orbit coupling, in PySCF, 3 runs (5 to 6 atoms): 3,126 to 4,560 s each on 8 vCPUs (AMD EPYC, Intel Xeon).", "ωB97X-D3(BJ) relaxations of an anion, with its vibrations, and its single points in four functionals and with spin–orbit coupling, in PySCF, 3 runs (5 to 6 atoms): 3,728 to 6,919 s each on 8 vCPUs (AMD EPYC).", "ωB97X-D3(BJ) relaxations of a cation, with a single point in ωB97M-V, in PySCF (6 atoms): 135 s on 8 vCPUs (AMD EPYC).", "CCSD(T) in a quadruple-zeta basis, in PySCF, 12 runs (5 atoms): 491 to 9,850 s each on 16 vCPUs (AMD EPYC, Intel Xeon).", "ωB97X-D3(BJ) relaxations of a neutral species, with its vibrations, and its single points in four functionals and with spin–orbit coupling, and its ions at that structure, its Hartree–Fock orbitals and its dipole in small fields, in PySCF, 2 runs (1 atoms): 18 to 36 s each on 4 vCPUs (AMD EPYC).", "CCSD(T) in a quadruple-zeta basis, in PySCF, 6 runs (1 atoms): 5 to 16 s each on 4 vCPUs (AMD EPYC).", "ωB97X-D3(BJ) relaxations of a cation, with its vibrations, and its single points in four functionals and with spin–orbit coupling, in PySCF, 2 runs (1 atoms): 7 to 17 s each on 4 vCPUs (AMD EPYC).", "ωB97X-D3(BJ) relaxations of an anion, with its vibrations, and its single points in four functionals and with spin–orbit coupling, in PySCF, 2 runs (1 atoms): 10 to 22 s each on 4 vCPUs (AMD EPYC).", "a repeat of a neutral's Hartree–Fock orbitals, in PySCF (6 atoms): 31 s on 16 vCPUs (AMD EPYC)."]}